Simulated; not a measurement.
{"film": "Cu", "face": "Cu(111)", "precursor": "Cu(acac)2", "co_reactants": ["(CH3)2NNH2"], "abbreviations": {"Hacac": "acetylacetone (enol), C5H8O2", "acac": "acetylacetonate, C5H7O2"}, "about": "A calculated cycle of thermal atomic layer deposition (ALD), in growth on one face of the film itself, so it says nothing of nucleation on another material. Its values are calculated, and use a measurement only where they say so. The precursor and the process may never have been tried, and volatility wasn't calculated. * marks an adsorbed species, (g) a gas and (s) a solid. Formulas show which atoms are joined, and no multiple bonds.", "caveat": "In rev-vdW-DF2's tests of this slab with Cl, CO and an adatom, a finer k-mesh than the energies' moved an energy of adsorption by up to 0.02 eV (1.4%), a wider cell (where the site was the same) by 0.03 eV (2.2%), and more held layers by 0.04 eV (3.0%), where the percentages are of those energies' mean size.", "series": ["Thermal ALD on Cu(111) with (CH3)2NNH2, in which the metal's precursor changes", "Thermal ALD on Cu(111) from Cu(acac)2, in which the co-reactant changes", "Thermal ALD from Cu(acac)2 and (CH3)2NNH2, in which the film or its face changes"], "conditions": "Cu(acac)2 at 10 Pa for 2 s, then (CH3)2NNH2 at 100 Pa for 10 s, each followed by 5 s in vacuum.", "method": {"slab": "The slab was cut from the crystal at rev-vdW-DF2's lattice (a = 3.608 Å), and is 6.2 Å thick, with its lowest 50% of atoms held.", "dft": "Plane-wave PAW DFT in our DFT code. Each adsorbed fragment and each step was calculated alone on a slab about 11 to 14 Å wide. Learned potentials proposed poses and paths, and rev-vdW-DF2 gave the structures and the adsorbates' harmonic vibrations. r²SCAN+rVV10, optB88-vdW and RPBE are single points on those. optB88-vdW is close kin to rev-vdW-DF2, so their agreement shows little. RPBE has no dispersion, and can leave a molecule unbound on those structures, which acts as a false barrier to its landing, so its kinetics means little for bulky precursors.", "network": "The steps were listed by rule: the loss of each ligand, the scissions of small fragments, chosen transfers of H and of ligands, and the ways to volatile products. A step outside that list may be faster. A metal complex or silane that any of our cycles doses is taken only in the pose in which it lands, even where a step makes it on the face. Some have a form that is lower by 0.2 to about 2 eV, so such a step can be far too slow. A larger ligand breaks down only by the one or two routes that a rough search with the learned potential PET-MAD found easiest, and takes H in one order. That choice matters: for one Ru precursor, adding other cycles' carbon fragments cut the growth 7 to 600 times, and the precursor's own deposition thousands of times.", "rates": "Harmonic transition-state theory, on the adsorbates' own modes less a saddle's lowest, with those under 50 cm⁻¹ raised to that, and ideal gases with their full entropy. There's no tunnelling, and equivalent paths count once. Diffusion and a molecule's landing in its adsorbed state are assumed to have no barrier. An atom joins or leaves a solid, with no barrier, as a bare adatom. On a flat face a lone one usually lies well above the solid, so the last ligand may leave more easily at a real step or island. A metal atom can also do so with one of the face's O, as at a kink, and in a further run with one halogen. Either can give etching, which may or may not be real. Where DFT's layers of a compound film's own elements, or of Al or Zn, gather into islands, atoms also pass straight between those and the solids, which can speed etching as well as growth, though a step's values are a lone adatom's. Other atoms first have to leave theirs.", "simulation": "Our own mean-field rate equations, with 15 sites a nm² and nothing fitted to measurements, ran from the clean face for up to 100 cycles. Residues can go on building up for thousands, so even a growth that isn't marked as still changing may later fall, or stop. By-products never return, one with a metal, Si or B but no C or H leaves no faster than its vapour pressure in that functional allows (where it isn't also a reactant, and the calculated solids and 100 Pa of O2 can make it up; RPBE's is often many powers of ten above the others', and can give false etching), and the face keeps its structure. In a cycle, residues stay on top and block the face, and a solid that their chemical potentials favour is only noted. The precursor was also run by itself, on the steps that all its cycles on this face share, and once more with its metal's carbides, nitrides, oxides and phosphides free to grow and one atomic layer of the film within reach. Any carbon of its own can also become graphite, with no barrier, in a third such run, and in no other. In those three its own O, and its N except on a nitride, are crowded as its other fragments are. No other solid has a surface of its own, so the model can miss the growth of an oxide that ends a real window. The cycles ended sooner only where they repeated exactly, or were very slow to integrate. Any others are marked as still changing if their deposit varied by over 5% plus 0.005 atoms a nm² in the last 30, unless they swing. A swing's mean can depend on the time steps. Bare foreign adatoms that are under 1e-20 a site name no solid, unless the face also holds islands of them, or bare carbon chains.", "crowding": "A fragment's binding weakens as in DFT's layers of it, or of one with the same two or more atoms other than H, and steeply beyond the densest, which a small cell can make too sharp for a large ligand. Any other, and NH3, is raised by the layer's spreading pressure times its van der Waals footprint, and if it's volatile by at most its binding. Any attraction in DFT's layers is left out, unless single atoms gather into islands. A gas with a calculated vapour pressure counts as volatile above 1e-4 Pa, a sharp switch that can itself start or stop the growth. Only this cycle's own layers lend their curves, so another cycle on this face may crowd the same fragment differently. A molecule that may lie on top of the layer takes almost no room, so one that evaporates slowly can pile up past a layer. A metal complex's saddle is raised as its reactants are, and any other by the mean of its two sides. There are no hydrogen bonds between unlike species, so NH3 and H2O are hindered too much. In 5678 of our rev-vdW-DF2 calculations of a fragment or a saddle in a layer of another, made after this rule was chosen, the mean rise was 0.52 eV, and 0.80 eV by this rule, whose mean error was 0.50 eV (77% of the rises' mean size). 40% of those layers were of O, CO, Cl or F, and 75% on pure metals. A full layer can jam, since a step's products need their whole size in it, which can give a false lack of growth. Growth can be very sensitive to those sizes: making one residue 7% smaller cut one cycle's a hundredfold, and giving fragments that differ only in H their own sizes, in place of one, moved some onsets by over 200 K, in several functionals alike. The model also assumes that H crowds only H, that bare metal atoms crowd only each other, that a co-reactant's own O, N, halogen, Si, B, Al or Zn species crowd only each other (but for O beside a halide or oxide precursor), and that all the rest crowd each other. In DFT's layers those groups do crowd each other. The assumption stands in for a real layer's defects and for reactions on top of it, so the groups' amounts can add up to more than a real face holds. One further run has a single group. Where a layer was calculated in two cells, and its lone fragment binds more strongly in the wider one than in the narrower, that gain is left out, as is any smaller repulsion."}, "checks_against_measurements": ["This model missed our pass mark against published processes (70% of each outcome right, and temperatures within 50 K, better than guessing their median and 75% in order). So did an earlier version, whose cases guided its changes. It ran at its own doses, on flat faces, and is fitted to no case, but wasn't built blind to any. Growth counted, self-limited or not, at any temperature that the paper tried, unless one foreign solid stayed favoured. The figures are rev-vdW-DF2's. Its new cases are too few for a pass. Of 6 processes that grew the metal, it grew it in 3, but all of those are just old cases with one more dose. In 6 that grew an oxide or a nitride, it grew no metal, but nothing else either. For 7 precursors, its temperatures of decomposition were a mean 219 K from the published ones (42% of the absolute temperature; +162 K with its sign), or 120 K (23%; +40 K) if their carbon can become graphite, against 85 K for guessing their median. Many of the published ones are only upper bounds, and one is disputed. On the old cases, which are no test of the changes, it grew the metal in 19 of the 24 that did (RPBE in 4, and rev-vdW-DF2 in 2 if every adsorbate crowds every other), and wrongly in 3 of the 11 that didn't. It was off by 78 K (16%; +58 K) in 18 lowest reported temperatures of growth, against 47 K for guessing, and by 267 K (50%; +255 K) in 8 of decomposition, or 126 K (24%; +37 K) with graphite, against 86 K. Temperatures outside 50 to 650 °C count as those ends, and without graphite 9 of the 15 precursors didn't decompose below 650 °C. Most of the processes that grew the metal burn the ligands of Ru, Rh or Ir, and none confirms the model's growth from a chloride, or of a silicide or an aluminide.", "The model also missed our pass mark on published processes for Co, Cu, Ni, Pt, W and four nitrides, with no silicide or aluminide among them. They were listed beforehand, but the model was then changed after runs on closely related cycles, and a few weren't calculated. In rev-vdW-DF2 it grew the metal in 13 of 15 that did (7 if every adsorbate crowds every other, and 4 in RPBE), though two of those were only a Cu precursor's own decomposition. The count stayed at 13 until more of nitrogen's steps were added, which made it 14, but that came after these results had been seen, so the gain is no test. It grew the metal in just 2 of 12 more that had been set aside as poorer tests. It grew a conducting nitride in 2 of 10 that did, and only from 450 °C. Of 28 that gave an oxide, another nitride or nothing, it wrongly grew the conductor in 11 (4 with that crowding), and nothing in 14. With O₂ or O₃ as the only co-reactant, all 12 processes of Co, Cu, Ni and W really gave oxides, but it gave the metal in 7. It was off by a mean 122 K (23% of the absolute temperature; +89 K with its sign) in 11 lowest reported temperatures of growth, most of all on the nitrides, against 79 K for guessing their median. In 11 temperatures of decomposition, many only bounds and none on Cu or Ni, it was off by 264 K (51%; +264 K), or 135 K (26%; +84 K) with graphite, against 66 K. Those figures count as 650 °C the 2 that didn't grow below that, and the 7 that didn't decompose (1 with graphite).", "Against the tabulated enthalpies of 26 whole reactions of 12 precursors (halides, carbonyls and RuO₄), for each molecule of precursor, the mean absolute error was 1.57 eV (47% of the mean size) in rev-vdW-DF2, 1.59 (47%) in r²SCAN+rVV10, 1.94 (57%) in optB88-vdW and 1.76 (52%) in RPBE. Every one was too far uphill in every method, so the methods' spread doesn't show this error. VASP repeated three of them in all but RPBE, and was a further 0.05 to 0.36 eV uphill (2% to 13% of the error). In rev-vdW-DF2, 93 differences between them of over 0.3 eV (5.1 on average) were 15% off, and 95% had the right sign. So rev-vdW-DF2 missed our pass mark (0.5 eV and 15%). For 3 that burn two precursors' ligands, the mean absolute error was 5.53 eV (8.9% of the mean size) in rev-vdW-DF2, 4.46 (7.1%) in r²SCAN+rVV10, 5.67 (9.1%) in optB88-vdW and 4.88 (7.8%) in RPBE. So rev-vdW-DF2 missed our pass mark (the same).", "Against 15 barriers of small molecules on Ru, Rh, Ir and NiAl, derived from measurements (three are those of functionals that match molecular beams, one of them RPBE), the mean absolute error was 0.41 eV (46% of the mean size) in rev-vdW-DF2, 0.50 (55%) in r²SCAN+rVV10, 0.35 (39%) in optB88-vdW and 0.16 (18%) in RPBE. On average rev-vdW-DF2 put the 7 from the gas 0.56 eV (77%) too low, the 5 splittings on the surface 0.29 eV (31%) too low and the 3 recombinations 0.28 eV (22%) too high. In rev-vdW-DF2, 29 differences between them of over 0.2 eV (0.87 on average) were 58% off, and 86% had the right sign. So rev-vdW-DF2 missed our pass mark (0.2 eV and 25%, with differences under 50% off and 85% right in sign). RPBE met it. Trends between faces are barely tested. No measured case had a halogen, a precursor or a large ligand, or was on Mo or a silicide.", "Against 9 binding energies of H, O and small molecules on Ru, Rh and Ir, derived from measurements, the mean absolute error was 0.33 eV (29% of the mean size) in rev-vdW-DF2, 0.49 (43%) in r²SCAN+rVV10, 0.33 (29%) in optB88-vdW and 0.29 (25%) in RPBE. In rev-vdW-DF2, all of them were too strong. RPBE's error is mostly that of NH₃ and two alkanes, which it binds too weakly or not at all. In rev-vdW-DF2, 7 differences between them of over 0.2 eV (0.61 on average) were 25% off, and 100% had the right sign. So rev-vdW-DF2 missed our pass mark (0.2 eV and 25%, with differences under 50% off and 85% right in sign). Trends between faces are barely tested. No measured case had a halogen, a precursor or a large ligand, or was on Mo or a compound."], "this_network": {"fragments": 87, "steps": {"with a saddle": 141, "with an estimated top": 1}, "layers": 17}, "how_steps_are_given": "Each functional's list is the reaction energy and the barrier (electronic, in eV), and log10 of the rate constant per second at 200, 300 and 400 °C. All are for the bare face, and count from reactants that lie apart, so crowding changes them. A rate is the constant times each reactant's coverage, and a landing's is for one site at its dose's pressure. The bonds and the prefactor are rev-vdW-DF2's, and the prefactor goes with the electronic barrier at 300 °C. The lists of fastest steps rank only scissions, chosen transfers and desorption, and not additions or most other reverse steps, which may be faster.", "cycle": {"simulation": "rev-vdW-DF2's at 325 °C", "outcome": "self-limited growth", "its last cycle's balance for each Cu atom, to two figures, without traces but with side reactions, which an endless supply of gas can make huge": "Cu(acac)2(g) + 110 (CH3)2NNH2(g) → Cu(s) + 0.87 Hacac(g) + 0.24 HN(CH3)2(g) + 110 CH3NCH2(g) + 1.1 CH3CCH(g) + 1.1 CH2CO(g) + 0.19 CH2NH(g) + 0.29 NHNH(g) + 0.52 HCN(g) + 4.7 H2(g) + 1.5 N2(g) + 110 NH3(g) + 1.1 H2O(g)", "route": "One closed route along that cycle's net flows, for one unit of Cu. Others run beside it, so its net reaction needn't be the balance.", "net": {"reaction": "Cu(acac)2(g) + (CH3)2NNH2(g) → Cu(s) + 4/3 Hacac(g) + CH3NCH2(g) + 2/3 CH3CCH(g) + 2/3 CH2CO(g) + 1/3 N2(g) + 1/3 NH3(g) + 2/3 H2O(g)", "electronic energy, and free energy at 200, 300 and 400 °C with each gas at 1 bar, in eV": {"rev-vdW-DF2": [1.27, -1.41, -1.91, -2.4], "r²SCAN+rVV10": [1.75, -0.93, -1.43, -1.92], "optB88-vdW": [1.34, -1.35, -1.84, -2.34], "RPBE": [0.63, -2.06, -2.55, -3.04]}, "agreement": "The functionals agree on the sign at 300 °C, where they differ by up to 1.12 eV, or 58% of its mean size.", "by_other_methods": {"about": "Enthalpy at 298 K, partly from measurement. The gases and the solid's free atoms are in each method, in Gaussians, with rev-vdW-DF2's vibrations. The atoms condense by their elements' measured enthalpies of sublimation (CRC Handbook, 2000), and a compound forms from its elements in rev-vdW-DF2. It has no spin–orbit coupling, whose lowering of a heavy atom would put deposition further downhill. No rate or simulation uses it. Against the tabulated enthalpies of 12 reductions of gaseous halides and oxides by H₂, the mean absolute error was 0.46 eV (20% of the mean size) in ωB97M-V, 0.55 (23%) in ωB97M(2) and 0.35 (15%) in CCSD(T). So ωB97M-V missed our pass mark (0.5 eV and 15%). On the 26 reactions by which the slabs' methods were checked, the mean absolute error was 0.72 eV (21% of the mean size) in ωB97M-V, 0.85 (25%) in ωB97M(2) and 0.32 (9.4%) in CCSD(T). On the 3 that burn ligands, the mean absolute error was 1.68 eV (2.7% of the mean size) in ωB97M-V, 1.68 (2.7%) in ωB97M(2) and 0.32 (2.1%) in CCSD(T) (on the 1 that gave a value). No scored case had Rh or Ir.", "enthalpy_at_25_°C_eV": {"ωB97M-V": 1.07, "ωB97M(2)": 0.92}}}, "doses": [{"dose": "Cu(acac)2", "sum": "Cu(acac)2(g) → Cu(s) + 4/3 Hacac(g) + 2/3 CH3C(C)O* + 2/3 CH2CO(g)", "steps": [{"step": "Cu(acac)2(g) → Cu(acac)2*", "rev-vdW-DF2": [-1.55, 0.0, 3.7, 3.7, 3.6], "r²SCAN+rVV10": [-2.0, 0.0, 3.7, 3.7, 3.6], "optB88-vdW": [-1.8, 0.0, 3.7, 3.7, 3.6], "RPBE": [0.94, 0.94, -11.4, -9.6, -8.2]}, {"step": "Cu(acac)2* → Cu(acac)* + acac*", "rev-vdW-DF2": [-0.04, 0.1, 11.4, 11.6, 11.7], "r²SCAN+rVV10": [-0.05, 0.1, 11.4, 11.6, 11.8], "optB88-vdW": [0.02, 0.11, 11.3, 11.5, 11.7], "RPBE": [-0.54, 0.0, 13.0, 13.1, 13.1], "bonds_at_the_saddle": "Cu–O 2.41 Å", "log10_prefactor": 12.5}, {"step": "Cu(acac)* → Cu* + acac*", "rev-vdW-DF2": [0.57, 0.67, 5.7, 7.0, 7.8], "r²SCAN+rVV10": [0.52, 0.65, 5.9, 7.1, 7.9], "optB88-vdW": [0.53, 0.62, 6.3, 7.4, 8.2], "RPBE": [0.96, 1.08, 1.3, 3.3, 4.7], "bonds_at_the_saddle": "Cu–O 2.54 Å", "log10_prefactor": 12.8}, {"step": "acac* → CH3C(O)CHC(CH2)O* + H*", "times": "2/3", "rev-vdW-DF2": [0.44, 1.16, 1.4, 3.2, 4.5], "r²SCAN+rVV10": [0.18, 1.05, 2.5, 4.1, 5.3], "optB88-vdW": [0.57, 1.29, -0.1, 2.0, 3.5], "RPBE": [0.95, 1.57, -3.0, -0.4, 1.4], "bonds_at_the_saddle": "C–H 1.68 Å", "log10_prefactor": 13.4}, {"step": "CH3C(O)CHC(CH2)O* → CH3C(CH)O* + CH2CO*", "times": "2/3", "rev-vdW-DF2": [1.32, 1.32, 0.9, 3.3, 5.0], "r²SCAN+rVV10": [1.51, 1.53, -1.4, 1.4, 3.3], "optB88-vdW": [1.31, 1.31, 1.2, 3.5, 5.2], "RPBE": [0.72, 0.98, 4.5, 6.2, 7.5], "bonds_at_the_saddle": "C–C 2.54 Å", "log10_prefactor": 14.9}, {"step": "CH3C(CH)O* → CH3C(C)O* + H*", "times": "2/3", "rev-vdW-DF2": [0.83, 1.45, -0.7, 1.8, 3.5], "r²SCAN+rVV10": [0.8, 1.48, -1.0, 1.5, 3.3], "optB88-vdW": [0.87, 1.5, -1.2, 1.3, 3.1], "RPBE": [0.86, 1.53, -1.5, 1.1, 2.9], "bonds_at_the_saddle": "C–H 1.86 Å", "log10_prefactor": 14.5}, {"step": "acac* + H* → Hacac*", "times": "4/3", "rev-vdW-DF2": [-0.1, 0.94, 4.2, 5.8, 7.0], "r²SCAN+rVV10": [0.28, 1.18, 1.6, 3.7, 5.2], "optB88-vdW": [-0.1, 0.99, 3.6, 5.4, 6.6], "RPBE": [-0.41, 1.01, 3.3, 5.1, 6.4], "bonds_at_the_saddle": "O–H 1.42 Å", "log10_prefactor": 14.1}, {"step": "Hacac* → Hacac(g)", "times": "4/3", "rev-vdW-DF2": [0.58, 0.58, 10.8, 11.7, 12.3], "r²SCAN+rVV10": [0.81, 0.81, 8.3, 9.7, 10.6], "optB88-vdW": [0.73, 0.73, 9.2, 10.4, 11.2], "RPBE": [-0.42, 0.0, 13.0, 13.1, 13.1], "log10_prefactor": 16.8}, {"step": "CH2CO* → CH2CO(g)", "times": "2/3", "rev-vdW-DF2": [0.39, 0.39, 12.1, 12.6, 13.0], "r²SCAN+rVV10": [0.55, 0.55, 10.4, 11.2, 11.8], "optB88-vdW": [0.42, 0.42, 11.7, 12.3, 12.7], "RPBE": [-0.16, 0.0, 13.0, 13.1, 13.1], "log10_prefactor": 16.0}, {"step": "Cu* → Cu(s)", "reaction_energy_eV": {"rev-vdW-DF2": -0.81, "r²SCAN+rVV10": -0.97, "optB88-vdW": -0.76, "RPBE": -0.7}}]}, {"dose": "(CH3)2NNH2", "sum": "(CH3)2NNH2(g) + 2/3 CH3C(C)O* → CH3NCH2(g) + 2/3 CH3CCH(g) + 1/3 N2(g) + 1/3 NH3(g) + 2/3 H2O(g)", "steps": [{"step": "(CH3)2NNH2(g) → (CH3)2NNH2*", "rev-vdW-DF2": [-0.9, 0.0, 5.0, 5.0, 4.9], "r²SCAN+rVV10": [-1.18, 0.0, 5.0, 5.0, 4.9], "optB88-vdW": [-0.96, 0.0, 5.0, 5.0, 4.9], "RPBE": [0.2, 0.2, -2.3, -1.7, -1.2]}, {"step": "(CH3)2NNH2* → N(CH3)2* + NH2*", "rev-vdW-DF2": [-0.48, 0.88, 5.5, 6.9, 8.0], "r²SCAN+rVV10": [-0.72, 0.86, 5.7, 7.1, 8.1], "optB88-vdW": [-0.5, 0.81, 6.2, 7.5, 8.5], "RPBE": [-0.37, 0.84, 5.9, 7.3, 8.3], "bonds_at_the_saddle": "N–N 2.17 Å", "log10_prefactor": 14.7}, {"step": "CH3C(C)O* → CH3CC* + O*", "times": "2/3", "rev-vdW-DF2": [0.29, 1.14, 0.8, 2.9, 4.3], "r²SCAN+rVV10": [0.09, 1.06, 1.7, 3.6, 5.0], "optB88-vdW": [0.25, 1.13, 1.0, 3.0, 4.5], "RPBE": [0.43, 1.39, -1.8, 0.7, 2.5], "bonds_at_the_saddle": "C–O 1.89 Å", "log10_prefactor": 12.9}, {"step": "N(CH3)2* → CH3NCH2* + H*", "rev-vdW-DF2": [0.18, 1.01, 4.4, 6.0, 7.2], "r²SCAN+rVV10": [0.2, 1.03, 4.1, 5.8, 7.0], "optB88-vdW": [0.19, 1.05, 4.0, 5.6, 6.9], "RPBE": [0.04, 1.0, 4.4, 6.0, 7.2], "bonds_at_the_saddle": "C–H 1.56 Å", "log10_prefactor": 14.8}, {"step": "CH3NCH2* → CH3NCH2(g)", "rev-vdW-DF2": [0.78, 0.78, 8.9, 10.1, 11.0], "r²SCAN+rVV10": [0.98, 0.98, 6.8, 8.4, 9.5], "optB88-vdW": [0.83, 0.83, 8.4, 9.7, 10.6], "RPBE": [0.04, 0.04, 13.0, 13.1, 13.1], "log10_prefactor": 17.0}, {"step": "CH3CC* + H* → CH3CCH*", "times": "2/3", "rev-vdW-DF2": [-0.48, 1.1, 2.6, 4.6, 6.0], "r²SCAN+rVV10": [-0.46, 1.26, 0.9, 3.2, 4.8], "optB88-vdW": [-0.43, 1.13, 2.2, 4.3, 5.7], "RPBE": [-0.37, 1.01, 3.5, 5.3, 6.6], "bonds_at_the_saddle": "C–H 1.43 Å", "log10_prefactor": 14.2}, {"step": "CH3CCH* → CH3CCH(g)", "times": "2/3", "rev-vdW-DF2": [1.36, 1.36, 2.8, 5.2, 6.9], "r²SCAN+rVV10": [1.79, 1.79, -1.7, 1.5, 3.7], "optB88-vdW": [1.25, 1.25, 4.0, 6.2, 7.7], "RPBE": [0.47, 0.47, 12.3, 13.1, 13.1], "log10_prefactor": 17.2}, {"step": "NH2* + O* → NH* + OH*", "times": "4/3", "rev-vdW-DF2": [-0.15, 0.73, 6.7, 7.8, 8.5], "r²SCAN+rVV10": [-0.21, 0.75, 6.5, 7.6, 8.4], "optB88-vdW": [-0.13, 0.78, 6.1, 7.3, 8.2], "RPBE": [-0.05, 0.82, 5.8, 7.0, 7.9], "bonds_at_the_saddle": "N–H 1.33 Å, H–O 1.22 Å", "log10_prefactor": 14.2}, {"step": "2 OH* → H2O* + O*", "times": "2/3", "rev-vdW-DF2": [0.55, 0.55, 8.4, 9.3, 9.9], "r²SCAN+rVV10": [0.78, 0.78, 5.9, 7.5, 8.5], "optB88-vdW": [0.56, 0.56, 8.3, 9.3, 9.8], "RPBE": [0.26, 0.34, 10.2, 10.7, 11.0], "bonds_at_the_saddle": "O–H 1.38 Å, H–O 1.11 Å", "log10_prefactor": 14.2}, {"step": "H2O* → H2O(g)", "times": "2/3", "rev-vdW-DF2": [0.31, 0.31, 11.7, 12.1, 12.3], "r²SCAN+rVV10": [0.44, 0.44, 10.2, 10.8, 11.3], "optB88-vdW": [0.32, 0.32, 11.5, 11.9, 12.2], "RPBE": [-0.04, 0.0, 13.0, 13.1, 13.1], "log10_prefactor": 14.8}, {"step": "NH2* + NH* → NH3* + N*", "times": "1/3", "rev-vdW-DF2": [0.7, 1.13, 2.4, 4.3, 5.6], "r²SCAN+rVV10": [0.82, 1.29, 0.7, 2.9, 4.4], "optB88-vdW": [0.7, 1.14, 2.2, 4.2, 5.5], "RPBE": [0.56, 1.05, 3.2, 4.9, 6.2], "bonds_at_the_saddle": "N–H 1.20 Å, N–H 1.45 Å", "log10_prefactor": 14.2}, {"step": "NH3* → NH3(g)", "times": "1/3", "rev-vdW-DF2": [0.68, 0.68, 8.7, 9.7, 10.4], "r²SCAN+rVV10": [0.82, 0.82, 7.1, 8.4, 9.3], "optB88-vdW": [0.68, 0.68, 8.6, 9.6, 10.3], "RPBE": [0.22, 0.22, 13.0, 13.1, 13.1], "log10_prefactor": 15.6}, {"step": "NH* + N* → NHN*", "times": "1/3", "rev-vdW-DF2": [0.05, 1.27, -0.1, 2.2, 3.9], "r²SCAN+rVV10": [0.38, 1.43, -1.8, 0.9, 2.7], "optB88-vdW": [0.03, 1.27, -0.1, 2.3, 3.9], "RPBE": [-0.3, 1.25, 0.1, 2.4, 4.0], "bonds_at_the_saddle": "N–N 1.91 Å", "log10_prefactor": 13.4}, {"step": "NHN* → N2* + H*", "times": "1/3", "rev-vdW-DF2": [-1.45, 0.45, 9.3, 10.1, 10.6], "r²SCAN+rVV10": [-1.49, 0.45, 9.3, 10.1, 10.6], "optB88-vdW": [-1.5, 0.43, 9.4, 10.2, 10.7], "RPBE": [-1.84, 0.35, 10.3, 10.9, 11.4], "bonds_at_the_saddle": "N–H 1.06 Å", "log10_prefactor": 14.0}, {"step": "N2* → N2(g)", "times": "1/3", "rev-vdW-DF2": [0.07, 0.07, 12.5, 12.5, 12.5], "r²SCAN+rVV10": [0.1, 0.1, 12.2, 12.2, 12.2], "optB88-vdW": [0.1, 0.1, 12.2, 12.2, 12.2], "RPBE": [-0.06, 0.0, 13.0, 13.1, 13.1], "log10_prefactor": 13.1}, {"step": "NH* + H* → NH2*", "times": "2/3", "rev-vdW-DF2": [-0.41, 1.02, 2.9, 4.8, 6.1], "r²SCAN+rVV10": [-0.29, 1.12, 1.8, 3.8, 5.3], "optB88-vdW": [-0.45, 1.05, 2.6, 4.5, 5.9], "RPBE": [-0.52, 1.05, 2.6, 4.5, 5.9], "bonds_at_the_saddle": "N–H 1.62 Å", "log10_prefactor": 13.7}]}]}, "competing_reactions": {"fastest_steps_of_each_reactant_and_ligand": {"Cu(acac)2*": [{"step": "Cu(acac)2* → Cu(acac)* + acac*", "values": "as above"}, {"step": "Cu(acac)2* + H* → Cu(acac)* + Hacac*", "note": "Its top is the highest of several saddles.", "rev-vdW-DF2": [-0.14, 0.66, 5.8, 7.0, 7.9], "r²SCAN+rVV10": [0.23, 0.85, 3.8, 5.3, 6.4], "optB88-vdW": [-0.08, 0.69, 5.5, 6.7, 7.6], "RPBE": [-0.96, 0.73, 5.1, 6.4, 7.4], "bonds_at_the_saddle": "Cu–O 2.03 Å, O–H 1.48 Å", "log10_prefactor": 12.8}, {"step": "Cu(acac)2* → Cu(acac)2(g)", "rev-vdW-DF2": [1.55, 1.55, 1.6, 4.4, 6.4], "r²SCAN+rVV10": [2.0, 2.0, -3.2, 0.4, 2.9], "optB88-vdW": [1.8, 1.8, -1.0, 2.2, 4.5], "RPBE": [-0.94, 0.0, 13.0, 13.1, 13.1], "log10_prefactor": 18.0}], "(CH3)2NNH2*": [{"step": "(CH3)2NNH2* → (CH3)2NNH2(g)", "rev-vdW-DF2": [0.9, 0.9, 8.6, 10.1, 11.1], "r²SCAN+rVV10": [1.18, 1.18, 5.6, 7.6, 9.0], "optB88-vdW": [0.96, 0.96, 8.0, 9.6, 10.7], "RPBE": [-0.2, 0.0, 13.0, 13.1, 13.1], "log10_prefactor": 18.0}, {"step": "(CH3)2NNH2* → N(CH3)2* + NH2*", "values": "as above"}, {"step": "(CH3)2NNH2* → CH3N(CH2)NH2* + H*", "rev-vdW-DF2": [0.58, 1.16, 2.6, 4.5, 5.8], "r²SCAN+rVV10": [0.41, 1.21, 2.1, 4.0, 5.4], "optB88-vdW": [0.66, 1.23, 1.9, 3.9, 5.3], "RPBE": [0.77, 1.17, 2.5, 4.4, 5.7], "bonds_at_the_saddle": "C–H 1.92 Å", "log10_prefactor": 14.7}], "acac*": [{"step": "acac* → CH3C(O)CHC(CH2)O* + H*", "values": "as above"}, {"step": "acac* → CH3C(CH)O* + CH3CO*", "rev-vdW-DF2": [1.1, 1.28, -0.8, 1.4, 3.1], "r²SCAN+rVV10": [1.03, 1.26, -0.6, 1.6, 3.2], "optB88-vdW": [1.2, 1.38, -1.9, 0.6, 2.3], "RPBE": [1.09, 1.5, -3.2, -0.5, 1.4], "bonds_at_the_saddle": "C–C 2.19 Å", "log10_prefactor": 12.7}]}, "the_precursor_alone": {"about": "One dose and purge of the precursor on the clean face at 400 °C, in rev-vdW-DF2's simulation.", "gases_given_off_less_taken_up_per_nm2": {"CH2CO(g)": 6.4, "Cu(acac)2(g)": -5.8, "Hacac(g)": 5.2, "H2O(g)": 2.4, "CH3CCH(g)": 2.2, "H2(g)": 0.94, "CO(g)": 0.016}, "left_on_each_nm2": {"CH3C(C)O*": 2.9, "CH2CC*": 1.2, "O*": 1.1, "CH3CC*": 0.085, "CH3C(CH)O*": 0.054}, "one_of_its_routes": "Cu(acac)2(g) → Cu(s) + 4/3 Hacac(g) + 2/3 CH3C(C)O* + 2/3 CH2CO(g)", "steps": [{"step": "Cu(acac)2(g) → Cu(acac)2*", "values": "as above"}, {"step": "Cu(acac)2* → Cu(acac)* + acac*", "values": "as above"}, {"step": "Cu(acac)* → Cu* + acac*", "values": "as above"}, {"step": "acac* → CH3C(O)CHC(CH2)O* + H*", "times": "2/3", "values": "as above"}, {"step": "CH3C(O)CHC(CH2)O* → CH3C(CH)O* + CH2CO*", "times": "2/3", "values": "as above"}, {"step": "CH3C(CH)O* → CH3C(C)O* + H*", "times": "2/3", "values": "as above"}, {"step": "acac* + H* → Hacac*", "times": "4/3", "values": "as above"}, {"step": "Hacac* → Hacac(g)", "times": "4/3", "values": "as above"}, {"step": "CH2CO* → CH2CO(g)", "times": "2/3", "values": "as above"}, {"step": "Cu* → Cu(s)", "values": "as above"}]}, "by_thermodynamics": {"about": "Each reactant's most favourable overall reaction by itself or with the film, whatever its rate, among the calculated solids and this network's gases, by rev-vdW-DF2's free energy at 300 °C.", "Cu(acac)2": {"reaction": "Cu(acac)2(g) → Cu(s) + 9/2 C(s) + 2 CO2(g) + 7/2 CH4(g)", "electronic energy, and free energy at 200, 300 and 400 °C with each gas at 1 bar, in eV": {"rev-vdW-DF2": [-3.47, -6.43, -6.98, -7.52], "r²SCAN+rVV10": [-3.21, -6.17, -6.73, -7.27], "optB88-vdW": [-3.44, -6.4, -6.96, -7.5], "RPBE": [-3.61, -6.57, -7.13, -7.67]}, "agreement": "The functionals agree on the sign at 300 °C, where they differ by up to 0.40 eV, or 6% of its mean size."}, "(CH3)2NNH2": {"reaction": "(CH3)2NNH2(g) → N2(g) + 2 CH4(g)", "electronic energy, and free energy at 200, 300 and 400 °C with each gas at 1 bar, in eV": {"rev-vdW-DF2": [-1.71, -3.26, -3.54, -3.81], "r²SCAN+rVV10": [-1.76, -3.32, -3.59, -3.87], "optB88-vdW": [-1.83, -3.38, -3.66, -3.94], "RPBE": [-2.3, -3.86, -4.13, -4.41]}, "agreement": "The functionals agree on the sign at 300 °C, where they differ by up to 0.59 eV, or 16% of its mean size."}}, "decomposition_in_the_gas": {"method": "Single points in Gaussian bases in our DFT code, on PBE0-D3(BJ) structures, for the single steps that a search with the learned potential OrbMol-v2 found likeliest. Saddles have transition-state theory's rates, and bonds that break without one a ceiling, from rejoining at every collision. The rates are for 10 Pa of the vapour in 100 Pa of N2, and are forward ones alone, so less is lost where the products rejoin. Surfaces, chains and routes of several steps aren't counted, and can be far faster. Against 5 measured rates of silanes' and aluminium alkyls' eliminations at high pressure, the rates were off by a mean factor of 18.1 in ωB97M-V, 19.8 in PBE0-D3(BJ) and 86.0 in r²SCAN-D4. As free-energy barriers, in ωB97M-V, 8 differences between them of over 0.2 eV (0.68 on average) were 29% off, and 100% had the right sign. So ωB97M-V missed our pass mark (tenfold, with differences under 50% off and 85% right in sign). No transition metal's rate was checked, nor the slowing at low pressure. These rates aren't in the simulation.", "Cu(acac)2": {"fastest_at_400_°C": "Cu(acac)2 → Cu(acac) + acac", "log10 of a ceiling on the calculated channels' forward rate per second at 200, 300 and 400 °C": {"ωB97M-V": [-11.2, -6.0, -2.1], "PBE0-D3(BJ)": [-11.6, -6.8, -3.0], "r²SCAN-D4": [-8.2, -4.2, -1.4], "ωB97M(2)": [-9.2, -4.1, -0.4]}}, "(CH3)2NNH2": {"fastest_at_400_°C": "(CH3)2NNH2 → N(CH3)2 + NH2", "log10 of a ceiling on the calculated channels' forward rate per second at 200, 300 and 400 °C": {"ωB97M-V": [-9.6, -4.9, -1.7], "PBE0-D3(BJ)": [-8.5, -4.0, -1.1], "r²SCAN-D4": [-6.3, -2.5, 0.1], "ωB97M(2)": [-10.2, -5.3, -2.0], "CCSD(T)": [-9.4, -4.7, -1.6]}}}}, "simulated_growth": {"about": "Simulated every 25 °C. Growth is the metal's atoms a nm² in the last cycle, and counts from 0.15. It's unlimited, as in chemical vapour deposition, if it's over 30 or if a dose of the precursor by itself still deposits over a quarter as much after 200 to 1,900 s of it, on the shared steps, which lack any traps or routes that this cycle's add. That deposit may then still be changing, by tenfold or more. What one reactant deposits otherwise is named at about that share, and etching is a net loss of the metal. Such rates assume an endless supply of gas. Self-limited growth needn't be saturated, since the cycle may clear the residues that stop a reactant by itself. A window is where growth is self-limited, the metal's share of the deposit is within 9 at.% of the film's, the precursor doesn't go on depositing with its residues, and no foreign solid is named. One is named only if it's favoured at the end of every dose (in unlimited growth, of the precursor's), among the elements and the incomplete set of compounds, nearly all binary, that were calculated. The face also has to hold over one atom a nm² of each of its foreign elements, even if only in whole ligands, so a solid may be favoured within a window too. Of several, the one that gains most for each of its atoms is named, though another may be more stable. Where the cycles swing, and no solid passes that test in all of them, one that passes it in over half of them is named. All four functionals put every checked deposition from a halide, a carbonyl or RuO4 too far uphill, by about half of its enthalpy's mean size, so a lack of growth, or etching, may be false even where they agree.", "doubt": "As the precursor lands, a ligand already lets go of much of its hold on the metal, so its binding includes that, and its first barriers aren't those of the whole molecule. Whether a search finds such a form is partly chance, and can make similar precursors' binding differ by over 2 eV. The precursor's carbon has no sink in the model's main runs, so any that stays shuts the face, and limits the growth by assumption. A lack of deposition by the precursor alone, or a window's upper end, is therefore no sign that it's stable. In the other limit, if its carbon can also become graphite with no barrier, which may be too easy, the precursor alone first goes on depositing at 450 °C in rev-vdW-DF2. Only bare C atoms and chains become graphite, so any other fragments can jam the face, and delay that by over 100 K. At 325 °C in r²SCAN+rVV10; 275 °C in optB88-vdW the cycles don't settle, but swing, and their mean is given. Such swings need the model's uniform layer, and may not be real. Near or below the simulated amounts of NH* and N*, DFT's layers rebuild the face or react, so their saturation is unsure, and a real face may go on reacting.", "rev-vdW-DF2": {"outcomes": {"50 to 100 °C": "no growth of Cu, with solid Cu3N (which is unstable to its elements at 300 °C, and so stands for an impure film) favoured", "125 °C": "self-limited growth, with solid Cu3N (which is unstable to its elements at 300 °C, and so stands for an impure film) favoured", "150 to 175 °C": "no growth of Cu, with solid Cu3N (which is unstable to its elements at 300 °C, and so stands for an impure film) favoured", "200 to 275 °C": "no growth of Cu, with solid C favoured", "300 to 325 °C": "self-limited growth", "350 to 400 °C": "self-limited growth, with solid C favoured", "425 to 650 °C": "self-limited growth"}, "°C": [100, 150, 200, 250, 300, 350, 400], "Cu in a cycle": [0.12, 0, 0, 0, 1.0, 4.3, 5.4], "Cu from the precursor alone, with no sink for its carbon": [0, 0.023, 0, 0, 0, 0.013, 0], "Cu from the precursor alone, if its residues can form solids, and its carbon graphite, with no barrier": [0, 0.023, 0, 0, 0, 0.013, 0], "still_changing_in_the_last_cycle": "125 to 150 °C", "earlier_cycles_that_did_grow_where_the_last_doesn't,_if_ten_or_more": {"150 °C": 38}, "C left in broken ligands by its first dose": [0.7, 4.1, 11, 17, 17, 14, 13], "at_100_°C_where_the_cycles_give_no_growth": {"left_on_each_nm2": {"NH*": 3.6, "N*": 2.7, "acac*": 2.3, "CH3C(CH)O*": 0.2}, "most_limiting_step": "(CH3)2NNH2* → N(CH3)2* + NH2*, in the dose and purge of (CH3)2NNH2. Its barrier on the bare face is 0.88 eV. Made ten times faster both ways, it raises the growth a few cycles later from 0.12 to 0.68, the most of 17 tried that pile up no residue. Over the last 20 of 200 more cycles the mean growth is 0.62 with that haste, and 0.11 without."}}, "r²SCAN+rVV10": {"outcomes": {"50 to 100 °C": "no growth of Cu", "125 to 175 °C": "no growth of Cu, with solid Cu3N (which is unstable to its elements at 300 °C, and so stands for an impure film) favoured", "200 to 300 °C": "no growth of Cu, with solid C favoured", "325 to 600 °C": "self-limited growth, with solid C favoured", "625 to 650 °C": "self-limited growth"}, "°C": [100, 150, 200, 250, 300, 350, 400], "Cu in a cycle": [0, 0.0053, 0, 0, 0, 1.4, 2.4], "Cu from the precursor alone, with no sink for its carbon": [0, 0, 0.015, 0, 0, 0, 0.0055], "Cu from the precursor alone, if its residues can form solids, and its carbon graphite, with no barrier": [0, 0, 0.015, 0, 0, 0, 0.0079], "where_the_layer_swings_from_cycle_to_cycle_so_that_the_last_ones'_mean_is_given": "325 °C", "C left in broken ligands by its first dose": [6.8, 13, 16, 13, 17, 17, 16], "at_300_°C_where_the_cycles_give_no_growth": {"left_on_each_nm2": {"N*": 3.5, "CH3C(C)O*": 2.7, "CH3C(CH)O*": 2.0, "CH2CC*": 0.65}, "most_limiting_step": "None was confirmed. Making CN* + H* → HCN* ten times faster both ways raises the growth a few cycles later from 0.0042 to 0.0066, the most of 21 tried that pile up no residue, but that gain fades. Over the last 20 of 200 more cycles the mean growth is 0.0041 with that haste, and 0.0042 without. No other step was followed so long."}}, "optB88-vdW": {"outcomes": {"50 to 75 °C": "no growth of Cu, with solid Cu3N (which is unstable to its elements at 300 °C, and so stands for an impure film) favoured", "100 to 150 °C": "self-limited growth, with solid Cu3N (which is unstable to its elements at 300 °C, and so stands for an impure film) favoured", "175 to 225 °C": "no growth of Cu, with solid Cu3N (which is unstable to its elements at 300 °C, and so stands for an impure film) favoured", "250 °C": "no growth of Cu", "275 °C": "no growth of Cu, with solid Cu3N (which is unstable to its elements at 300 °C, and so stands for an impure film) favoured", "300 to 325 °C": "self-limited growth, with solid Cu3N (which is unstable to its elements at 300 °C, and so stands for an impure film) favoured", "350 to 650 °C": "self-limited growth"}, "°C": [100, 150, 200, 250, 300, 350, 400], "Cu in a cycle": [0.16, 0.54, 0, 0, 0.68, 5.3, 5.7], "Cu from the precursor alone, with no sink for its carbon": [0, 0.022, 0, 0, 0, 0.019, 0.014], "Cu from the precursor alone, if its residues can form solids, and its carbon graphite, with no barrier": [0, 0.022, 0, 0, 0, 0.022, 0.019], "still_changing_in_the_last_cycle": "100 and 150 °C", "earlier_cycles_that_did_grow_where_the_last_doesn't,_if_ten_or_more": {"175 °C": 25}, "where_the_layer_swings_from_cycle_to_cycle_so_that_the_last_ones'_mean_is_given": "275 °C", "C left in broken ligands by its first dose": [0.034, 0.45, 4.9, 16, 17, 15, 12], "at_75_°C_where_the_cycles_give_no_growth": {"left_on_each_nm2": {"NH*": 6.3, "acac*": 3.2, "N*": 0.5}, "most_limiting_step": "acac* + H* → Hacac*, in the dose and purge of (CH3)2NNH2. Its barrier on the bare face is 0.99 eV. Made ten times faster both ways, it raises the growth a few cycles later from 0.011 to 0.039, the most of 14 tried that pile up no residue. Over the last 20 of 200 more cycles the mean growth is 0.036 with that haste, and 0.012 without."}}, "RPBE": {"outcomes": {"50 to 650 °C": "no growth of Cu"}, "°C": [100, 150, 200, 250, 300, 350, 400], "Cu in a cycle": [0, 0, 0, 0, 0, 0, 0], "Cu from the precursor alone, with no sink for its carbon": [0, 0, 0, 0, 0, 0, 0], "Cu from the precursor alone, if its residues can form solids, and its carbon graphite, with no barrier": [0, 0, 0, 0, 0, 0, 0], "C left in broken ligands by its first dose": [0, 0, 0, 0, 0, 0, 0], "at_400_°C_where_the_cycles_give_no_growth": {"left_on_each_nm2": {}, "most_limiting_step": "Cu(acac)2* → Cu(acac)* + acac*, in the dose and purge of Cu(acac)2. Its barrier on the bare face is 0.00 eV. Made ten times faster both ways, it raises the growth a few cycles later from 8.5e-08 to 1.4e-07, the most of 55 tried that pile up no residue. Over the last 20 of 200 more cycles the mean growth is 1.4e-07 with that haste, and 8.5e-08 without."}}, "rev-vdW-DF2, if every adsorbate crowds every other": {"50 to 150 °C": "no growth of Cu", "175 °C": "no growth of Cu, with solid Cu3N (which is unstable to its elements at 300 °C, and so stands for an impure film) favoured", "200 to 225 °C": "no growth of Cu", "250 to 275 °C": "no growth of Cu, with solid C favoured", "300 °C": "no growth of Cu", "325 to 475 °C": "self-limited growth", "500 to 525 °C": "no growth of Cu, with solid C favoured", "550 to 650 °C": "self-limited growth"}}, "one_simulated_cycle": {"about": "Cycle 6 of rev-vdW-DF2's simulation at 325 °C, on each nm². Only the largest amounts are given.", "doses": [{"dose": "Cu(acac)2", "gases_given_off_less_taken_up": {"CH2CO(g)": 4.6, "Cu(acac)2(g)": -4.1, "Hacac(g)": 3.5, "NH3(g)": 0.5, "H2O(g)": 0.32, "HCN(g)": 0.23, "CH3CCH(g)": 0.22}, "left_after_its_purge": {"N*": 3.1, "CH3C(CH)O*": 2.8, "CH3C(C)O*": 1.4, "CN*": 1.3, "NH*": 0.17, "CH3CC*": 0.096}}, {"dose": "(CH3)2NNH2", "gases_given_off_less_taken_up": {"(CH3)2NNH2(g)": -460, "CH3NCH2(g)": 460, "NH3(g)": 450, "H2(g)": 19, "N2(g)": 6.0, "CH3CCH(g)": 4.4, "H2O(g)": 4.3}, "left_after_its_purge": {"N*": 3.7, "CN*": 1.5, "NH*": 0.26}}]}, "simulated_window_up_to_400_°C": {"rev-vdW-DF2": "300 to 325 °C", "r²SCAN+rVV10": "none", "optB88-vdW": "350 to 400 °C", "RPBE": "none", "agreement": "The functionals disagree on whether there is one.", "rev-vdW-DF2, if every adsorbate crowds every other": "325 to 400 °C", "what the precursor's own deposition leaves of each window if its carbon can also become graphite with no barrier": {"rev-vdW-DF2": "300 to 325 °C", "optB88-vdW": "350 to 400 °C"}, "caveat": "Within rev-vdW-DF2's window, a long dose of the precursor by itself favours solid C. It might go on decomposing on that solid, which the model can't show, so a real window may end far lower.", "solids_within_a_cycle": "At 325 °C rev-vdW-DF2 favours solid C after (CH3)2NNH2, by 0.78 eV an atom. The model keeps such atoms on top, for another dose to remove, so a real film may be less pure, or that solid.", "self-limited growth, without the window's other conditions": {"rev-vdW-DF2": "125 and 300 to 400 °C", "r²SCAN+rVV10": "325 to 400 °C", "optB88-vdW": "100 to 150 and 300 to 400 °C", "RPBE": "none"}}}